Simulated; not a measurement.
{"formula": "La(CO3)F", "space_group": "P-62m", "property": "band gap under pressure", "method": {"name": "r²SCAN, from cells of slightly less and more volume with the shape and atoms relaxed, at 0 K", "program": "dft", "known_error": "In our tests of r²SCAN on nine mostly stiff crystals without moments, the gap's dE/d ln V was on average 1.0 eV from the measured one and its dE/dP 7 meV per GPa, though a soft crystal's error per GPa can be many times that."}, "notes": ["The remaining notes are on the crystal's structure and ground state.", "The gap in r²SCAN is typically 20 to 30% too narrow, by our tests."], "structure": {"cell": {"a": 7.255, "c": 4.922}, "sites": [["La", "3f", 0.3272, 0, 0], ["C", "3g", 0.6014, 0, 0.5], ["O", "3g", 0.423, 0, 0.5], ["O", "6i", 0.6851, 0, 0.2714], ["F", "1a", 0, 0, 0], ["F", "2c", "1/3", "2/3", 0]], "relaxed_in": "r²SCAN", "starting_structure": "a calculated one from the Materials Project"}, "values": {"gap_slope_with_pressure_meV_per_GPa": 65.9, "gap_slope_with_log_volume_eV": -7.4, "least_direct_gap_slope_with_log_volume_eV": -7.61, "hydrostatic_bulk_modulus_GPa": 112}, "measured": ["Measured on LaCO3F (bastnäsite, P-62c): bulk modulus 105 GPa (single crystal, 298 K, third-order Birch-Murnaghan fit, diamond anvil cell XRD)."], "ground_state": {"method": "r²SCAN", "program": "dft", "energy_above_hull_meV_per_atom": 0, "band_gap_eV": 4.85, "magnetic_order": "none"}, "notes_on_the_results": {"notes": ["With 2% less and more volume (steps of 0.02 in ln V), and the shape and atoms relaxed, the pressure changes by +2.35 and −2.14 GPa, which is a bulk modulus of 112 GPa. Each 1% of volume changes a by 0.38% and c by 0.24%.", "The r²SCAN gap changes by +147 meV when squeezed and by −149 meV when stretched, so dE/d ln V is −7.40 eV and dE/dP is 65.9 meV per GPa.", "The least direct gap changes by +151 meV when squeezed and by −153 meV when stretched, so its dE/d ln V is −7.61 eV and its dE/dP is 67.7 meV per GPa."]}, "run_times": {"this_property": ["r²SCAN relaxation in a fixed cell, 5 runs (18 atoms, 200 k-points): from 20 s to 54 s (both of those: 6 steps) on 16 vCPUs (AMD EPYC), summing to 2.6 min.", "r²SCAN single point with band energies, 3 runs (18 atoms, 80 k-points, bands at 25 k-points): 12 to 16 s each on 4 vCPUs (AMD EPYC), summing to 43 s.", "Together these used 44 vCPU-minutes."]}}